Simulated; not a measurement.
{"formula": "CuMn2CrO6", "space_group": "P1", "property": "relaxed structure and formation energy", "method": {"name": "r²SCAN+U (U = 3 eV on Cu, 1.7 eV on Mn and 1 eV on Cr)", "program": "dft", "known_error": "On oxides, oxysalts and halides of mono- and divalent Cu in our tests, each left out of the fit of its elements' energies, it missed measured formation enthalpies by 0.02 eV per atom on average. Its competing phases and elements may have used any of our builds. Put on one zero, their energies agreed within 0.13 meV per atom in nine of ten, but about one magnetic run in fifty ended in another state."}, "notes": ["A learned potential took the relaxation's first steps, and DFT finished it. No distortion of lower symmetry was looked for, except any that an order of spins or orbitals brings, so the crystal may be unstable against one.", "The hull is built from a list of measured and predicted phases of these elements, in the same method. Most of those were relaxed by a learned potential and then loosely by DFT, which in a few left the potential's cell as it was.", "The energies of the metals with a U, and of O₂, F₂ and Cl₂, each have a shift that is fitted to measured formation enthalpies.", "A label such as Mn1 counts that element's sites, in the structure's order.", "The formation energy is relative to Cu's fitted energy, Mn's fitted energy, Cr's fitted energy and O₂'s fitted energy.", "Our list of phases has no other structure of this formula, so none was compared.", "In our tests on ten oxides and oxychlorides of divalent Cu, the gap in r²SCAN with a U missed measured ones by 0.4 eV on average, and was from 1.0 too narrow to 0.4 too wide.", "r²SCAN+U can choose the wrong magnetic order, or give one to a crystal that really has none.", "Where Cu is beyond divalent, the gap and the moments can be false: r²SCAN with a U gave both to LaCuO₃, whose films are paramagnetic metals (Wang et al., arXiv:2504.07369, 2025).", "With a U, an order of the d orbitals can distort a crystal far more than it really does."], "caution": "Some of these results are doubtful; see the notes after them.", "structure": {"cell": {"a": 4.876, "b": 4.998, "c": 5.24, "alpha": 63.91, "beta": 89.06, "gamma": 62.37}, "sites": [["Cu", "1a", 0, 0, 0], ["Mn", "1a", 0.2843, 0.4409, 0.8706], ["Mn", "1a", 0.799, 0.4126, 0.3994], ["Cr", "1a", 0.4884, 0.0284, 0.4666], ["O", "1a", 0.0861, 0.2361, 0.182], ["O", "1a", 0.1865, 0.2367, 0.6734], ["O", "1a", 0.4379, 0.484, 0.1913], ["O", "1a", 0.5574, 0.5635, 0.6528], ["O", "1a", 0.7082, 0.873, 0.1991], ["O", "1a", 0.8758, 0.9474, 0.6646]], "relaxed_in": "r²SCAN+U (U = 3 eV on Cu, 1.7 eV on Mn and 1 eV on Cr)", "before_relaxation": {"source": "a calculated one from the Alexandria database", "space_group": "R3", "cell": {"a": 5.086, "c": 13.828}, "sites": [["Cu", "3a", 0, 0, 0], ["Mn", "3a", 0, 0, 0.2031], ["Mn", "3a", 0, 0, 0.7095], ["Cr", "3a", 0, 0, 0.5091], ["O", "9b", 0.0022, 0.6958, 0.111], ["O", "9b", 0.0388, 0.3575, 0.2725]]}}, "values": {"formation_energy_eV_per_atom": -1.785, "energy_above_hull_meV_per_atom": 34, "band_gap_eV": 0.1, "gap_is_direct": false, "least_direct_gap_eV": 0.37, "density_g_per_cm3": 5.4, "volume_Å3_per_atom": 9.87, "magnetic_order": "ferrimagnetic", "kind_of_order_is_decided_in_this_method": true, "net_moment_μB_per_formula_unit": 9.0, "dimensions_of_bonding": 3, "is_polar": true, "nearest_neighbours_Å": {"Mn–O": 1.88, "Cu–O": 1.93, "Cr–O": 1.94}, "neighbours": {"Cu": "6 O at 1.93 to 2.43 Å [CuO₆ octahedron, uneven bonds, angles 73 to 105°]", "Mn1": "6 O at 1.88 to 2.38 Å [MnO₆ octahedron, uneven bonds, angles 75 to 101°]", "Mn2": "6 O at 1.88 to 1.96 Å [MnO₆ octahedron, angles 81 to 99°]", "Cr": "6 O at 1.94 to 2.00 Å [CrO₆ octahedron, angles 80 to 102°]", "O1, O2, O3 and O6": "2 Mn at 1.89 to 2.13 Å, 1 Cu at 1.99 to 2.21 Å and 1 Cr at 1.95 to 2.00 Å", "O4": "2 Mn at 1.88 and 1.93 Å, 1 Cr at 1.94 Å and 1 Cu at 2.43 Å", "O5": "2 Mn at 1.88 and 2.38 Å, 1 Cu at 1.93 Å and 1 Cr at 1.96 Å"}, "shortest_distances_of_other_pairs_Å": {"Mn–Cr": 2.74, "Cu–Mn": 2.76, "Cu–Cr": 3.46, "Mn–Mn": 3.49}, "lowest_mixture_of_other_formulas": [{"formula": "Mn3CrO6", "space_group": "Ia-3", "share_of_atoms": 0.333, "formation_energy_eV_per_atom": -2.129, "structure_is_from": "our own calculations"}, {"formula": "MnO2", "space_group": "P4_2/mnm", "share_of_atoms": 0.3, "formation_energy_eV_per_atom": -1.836, "structure_is_from": "the Materials Project"}, {"formula": "CuO", "space_group": "C2/c", "share_of_atoms": 0.2, "formation_energy_eV_per_atom": -0.813, "structure_is_from": "the Materials Project"}, {"formula": "Cr2O3", "space_group": "R-3c", "share_of_atoms": 0.167, "formation_energy_eV_per_atom": -2.375, "structure_is_from": "the Materials Project"}], "energy_above_that_mixture_meV_per_atom": 34}, "notes_on_the_results": {"notes": ["The crystal's relaxation began in space group R3 with 10 atoms in the primitive cell, and didn't keep that symmetry.", "Through its 6 O, Cu shares a face with 1 Mn, edges with 3 Mn, and corners with 3 Mn and 6 Cr. Through its 6 O, Mn1 shares a face with 1 Cr, edges with 3 Cu, and corners with 6 Mn (Mn–O–Mn 131 to 144°) and 3 Cr. Through its 6 O, Mn2 shares a face with 1 Cu, edges with 3 Cr, and corners with 3 Cu and 6 Mn (Mn–O–Mn 131 to 144°). Through its 6 O, Cr shares a face with 1 Mn, edges with 3 Mn, and corners with 6 Cu and 3 Mn.", "Occupations of the d shells' natural orbitals, out of 1 for each spin, with U = 1 eV on Cr and 3 eV on Cu and 1.7 eV on Mn: Cu, majority 1.00 × 2, 0.99 × 3 and minority 1.00, 0.99 × 3, 0.37; Mn2, majority 0.99 × 3, 0.55, 0.54 and minority 0.29, 0.28, 0.12, 0.11, 0.10; Mn1, majority 0.99 × 3, 0.96, 0.52 and minority 0.23, 0.13, 0.08, 0.06 × 2; Cr, majority 0.97, 0.95, 0.94, 0.33, 0.32 and minority 0.25 × 2, 0.10 × 2, 0.09.", "The electrons with a U may settle in several states, and this is the lowest that a search found in this cell. The orbitals with a U have less symmetry than the starting structure, and the atoms were free to follow.", "The band gap is indirect, from the zone-boundary point k = (0, 0, 0.5) to the zone-boundary point k = (0, 0.5, 0). Both edges of the gap belong to the majority spin. The least direct gap within one spin lies at a point near k = (0, 0.24, 0). Here k is in the reciprocal axes of the conventional cell."]}, "run_times": {"relaxation_and_ground_state": ["The learned potential PET-OMat, first guess at the structure, which DFT may not use (10 atoms): 9 s on 4 vCPUs (Intel Xeon).", "r²SCAN+U single point (10 atoms, 98 k-points, spin-polarised): 31 s on 4 vCPUs (AMD EPYC).", "r²SCAN+U search for the lowest filling of the orbitals, 3 runs (10 atoms, 3×3×3 k-mesh, spin-polarised, light settings): 20 s to 6.1 min each on 4 vCPUs (AMD EPYC), summing to 7.3 min.", "r²SCAN+U single point, 17 runs (10 atoms, spin-polarised): from 16 s (48 k-points, light settings) to 43 s (98 k-points) on 4 vCPUs (AMD EPYC), summing to 8.1 min.", "r²SCAN+U single point, 71 runs (spin-polarised): from 8 s (10 atoms, 180 k-points, light settings) to 30 s (10 atoms, 432 k-points) on 16 vCPUs (AMD EPYC), summing to 22 min.", "r²SCAN+U relaxation, 8 runs (spin-polarised): from 19 s (10 atoms, 180 k-points, 2 steps) to 95 s (10 atoms, 432 k-points, 12 steps) on 16 vCPUs (AMD EPYC), summing to 6.0 min.", "r²SCAN+U single point with band energies, 3 runs (10 atoms, 432 k-points, spin-polarised): from 25 s (bands at 44 k-points) to 62 s (bands at 657 k-points) on 16 vCPUs (AMD EPYC), summing to 1.9 min.", "Together these used 9.1 vCPU-hours."]}}